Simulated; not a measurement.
{"formula": "C18H12O4S4", "space_group": "P-1", "property": "electric field gradients and quadrupole couplings", "method": {"name": "r²SCAN+rVV10", "program": "dft", "known_error": "In our tests on 74 crystals, 83 quadrupole couplings of various elements lay typically 10% from the measured ones, and within 25% four times in five, though small ones can be far off."}, "notes": ["The gradients are for atoms at rest. Vzz is the tensor's principal value of largest size. A coupling is the size of eQVzz/h, for the isotope's tabulated quadrupole moment Q (Stone, IAEA, INDC(NDS)-0833, 2021). A site's number counts its element's sites in the structure's order.", "Our tests had no ²H. Where water or a CH₃, NH₃ or NH₄ group turns, a measured coupling is an average, and can be far smaller.", "The remaining notes are on the crystal's structure and ground state.", "In a crystal of molecules, the gap in r²SCAN+rVV10 was typically 35 to 45% narrower than by G₀W₀ in our tests."], "caution": "Some of these results are doubtful; see the notes after them.", "values": {"sites": {"C1": {"Vzz_1e21_V_per_m2": 2.31, "asymmetry": 0.31}, "C2": {"Vzz_1e21_V_per_m2": 1.13, "asymmetry": 0.73}, "C3": {"Vzz_1e21_V_per_m2": -3.2, "asymmetry": 0.92}, "C4": {"Vzz_1e21_V_per_m2": -2.49, "asymmetry": 0.11}, "C5": {"Vzz_1e21_V_per_m2": -1.77, "asymmetry": 0.22}, "C6": {"Vzz_1e21_V_per_m2": -1.71, "asymmetry": 0.88}, "C7": {"Vzz_1e21_V_per_m2": -1.8, "asymmetry": 0.34}, "C8": {"Vzz_1e21_V_per_m2": 4.96, "asymmetry": 0.05}, "C9": {"Vzz_1e21_V_per_m2": 1.91, "asymmetry": 0.52}, "H1": {"Vzz_1e21_V_per_m2": 2.97, "asymmetry": 0.04, "isotope": "2H", "quadrupole_coupling_size_MHz": 0.205, "highest_NQR_line_MHz": 0.156}, "H2": {"Vzz_1e21_V_per_m2": 2.9, "asymmetry": 0.06, "isotope": "2H", "quadrupole_coupling_size_MHz": 0.2, "highest_NQR_line_MHz": 0.153}, "H3": {"Vzz_1e21_V_per_m2": 2.78, "asymmetry": 0.07, "isotope": "2H", "quadrupole_coupling_size_MHz": 0.192, "highest_NQR_line_MHz": 0.147}, "H4": {"Vzz_1e21_V_per_m2": 2.77, "asymmetry": 0.09, "isotope": "2H", "quadrupole_coupling_size_MHz": 0.191, "highest_NQR_line_MHz": 0.148}, "H5": {"Vzz_1e21_V_per_m2": 2.79, "asymmetry": 0.09, "isotope": "2H", "quadrupole_coupling_size_MHz": 0.193, "highest_NQR_line_MHz": 0.149}, "H6": {"Vzz_1e21_V_per_m2": 2.75, "asymmetry": 0.09, "isotope": "2H", "quadrupole_coupling_size_MHz": 0.19, "highest_NQR_line_MHz": 0.147}, "O1": {"Vzz_1e21_V_per_m2": -14.5, "asymmetry": 0.09, "Vzz_axis": "at 90° to its shortest bond (to C)", "isotope": "17O", "quadrupole_coupling_size_MHz": 8.99, "highest_NQR_line_MHz": 2.69}, "O2": {"Vzz_1e21_V_per_m2": 15.7, "asymmetry": 0.38, "Vzz_axis": "at 34° to its shortest bond (to C)", "isotope": "17O", "quadrupole_coupling_size_MHz": 9.71, "highest_NQR_line_MHz": 2.84}, "S1": {"Vzz_1e21_V_per_m2": 18.0, "asymmetry": 0.8, "isotope": "33S", "quadrupole_coupling_size_MHz": 30.2, "highest_NQR_line_MHz": 16.6}, "S2": {"Vzz_1e21_V_per_m2": 15.7, "asymmetry": 0.34, "isotope": "33S", "quadrupole_coupling_size_MHz": 26.4, "highest_NQR_line_MHz": 13.5}}}, "structure": {"cell": {"a": 6.011, "b": 7.167, "c": 10.458, "alpha": 73.2, "beta": 86.38, "gamma": 69.71}, "sites": [["C", "2i", 0.0399, 0.395, 0.1778], ["C", "2i", 0.0604, 0.1825, 0.2089], ["C", "2i", 0.0947, 0.8907, 0.852], ["C", "2i", 0.2128, 0.4248, 0.2395], ["C", "2i", 0.2533, 0.0522, 0.2957], ["C", "2i", 0.3387, 0.8314, 0.3635], ["C", "2i", 0.3976, 0.4935, 0.5339], ["C", "2i", 0.4186, 0.7835, 1.0033], ["C", "2i", 0.4297, 0.3006, 0.6296], ["H", "2i", 0.0949, 0.4796, 0.8898], ["H", "2i", 0.2359, 0.5702, 0.2327], ["H", "2i", 0.2929, 0.2561, 0.6898], ["H", "2i", 0.3193, 0.8814, 0.0648], ["H", "2i", 0.4637, 0.3638, 0.935], ["H", "2i", 0.482, 0.1364, 0.0689], ["O", "2i", 0.0776, 0.0709, 0.8338], ["O", "2i", 0.2595, 0.7305, 0.9353], ["S", "2i", 0.161, 0.7201, 0.4763], ["S", "2i", 0.4019, 0.1951, 0.3363]], "relaxed_in": "r²SCAN+rVV10", "starting_structure": "a measured one from the Crystallography Open Database"}, "ground_state": {"method": "r²SCAN+rVV10", "program": "dft", "energy_above_hull_meV_per_atom": 232, "magnetic_order": "none"}, "notes_on_the_results": {"notes": ["By Löwdin's projections, O1's p orbital along the axis of Vzz holds 1.82 electrons, and the two across it 1.48 each on average; O2's p orbital along the axis of Vzz holds 1.27 electrons, and the two across it 1.71 each on average. These counts move charge from anions to cations, so they compare only between sites with like neighbours, and to about 0.03 electron. In our tests such counts followed large changes of a gradient, but not always those of about 10%.", "Where the asymmetry is near 1, Vzz's sign and axis say little."]}, "run_times": {"this_property": ["r²SCAN+rVV10 single point with electric field gradients (38 atoms, 120 k-points): 27 s on 16 vCPUs (Intel Xeon).", "r²SCAN+rVV10 single point (38 atoms, 120 k-points): 14 s on 16 vCPUs (AMD EPYC).", "Together these used 11 vCPU-minutes."]}}